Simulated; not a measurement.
{"formula": "Fe10ZnAl5", "space_group": "I422", "property": "altermagnetism and spin splitting", "method": {"name": "r²SCAN", "program": "dft", "known_error": "Its classing of a given order agreed with a second analysis for all 137 antiferromagnets in our tests, so it is as sure as the calculated order and structure."}, "notes": ["The remaining notes are on the crystal's structure and ground state.", "r²SCAN puts the magnetic metals Cr, Fe and Co too low in energy beside many of their compounds, so one that has been made can seem unstable, most of all where that element is among its competing phases.", "r²SCAN can give a metal moments that are too large, or that the real one lacks, and can choose the wrong order."], "caution": "The crystal's structure or ground state is in some doubt; see the notes after the results.", "structure": {"cell": {"a": 9.334, "c": 4.652}, "sites": [["Fe", "4c", 0, 0.5, 0], ["Fe", "16k", 0.071, 0.2384, 0.2491], ["Zn", "2a", 0, 0, 0], ["Al", "2b", 0, 0, 0.5], ["Al", "8j", 0.1724, 0.6724, 0.25]], "relaxed_in": "r²SCAN", "starting_structure": "a calculated one from the Alexandria database"}, "values": {"is_altermagnet": false, "largest_spin_moment_within_a_sphere_μB": 2.74, "best_other_order_less_best_altermagnet_meV_per_magnetic_atom": -231}, "ground_state": {"method": "r²SCAN", "program": "dft", "energy_above_hull_meV_per_atom": 148, "magnetic_order": "antiferromagnetic", "kind_of_order_is_decided_in_this_method": false}, "notes_on_the_results": {"notes": ["In the calculated order, spins are parallel out to 2.78 Å, and opposed in half of the Fe2–Fe2 pairs at 3.21 Å and in half at 3.28 Å. An element's sites are numbered as they come in the structure. The real crystal's pattern can be another.", "It isn't an altermagnet, since a translation takes one spin's atoms to the other's, which makes the two spins' bands the same at every k-point. Of the orders that were searched, the best altermagnet lies 231 meV per Fe higher. That compares the best order of each sort on the structure and k-points of the search's rougher runs, and so leaves out what each gains by relaxing.", "The remaining notes are on the crystal's structure and ground state.", "The magnetic order is undecided, since the lowest states are too close to rank with confidence.", "In its magnetic order, a distortion strains the crystal by up to 0.5% and shifts atoms by up to 0.02 Å, which is averaged out in the structure that is given."]}}